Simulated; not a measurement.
{"formula": "MnPt2Zn8", "space_group": "Immm", "property": "relaxed structure and formation energy", "method": {"name": "r²SCAN", "program": "our DFT code", "known_error": "On magnetic metals in our tests, it missed measured formation enthalpies by 0.08 eV per atom and volumes by 2% on average. Its competing phases and elements may have used any of our builds. Put on one zero, their energies agreed within 0.13 meV per atom in nine of ten, but about one magnetic run in fifty ended in another state."}, "notes": ["A learned potential took the relaxation's first steps, and DFT finished it. No distortion of lower symmetry was looked for, except any that an order of spins or orbitals brings, so the crystal may be unstable against one.", "The values with spin–orbit coupling rest on a further run, with no atom moved and the spins started along c. All the others leave it out. In our tests on six compounds, our DFT code and VASP differed by 0.01 eV per atom on average in the coupling's effect on the formation energy.", "The hull is built from a list of measured and predicted phases of these elements, in the same method. Most of those were relaxed by a learned potential and then loosely by DFT, which in a few left the potential's cell as it was.", "In our tests the cohesive energies of 22 transition metals missed by 0.4 eV per atom on average, and a compound carries its elements' errors in proportion.", "The states at the Fermi level are averaged over about 0.1 eV.", "A label such as Zn1 counts that element's sites, in the structure's order.", "The formation energy is relative to antiferromagnetic δ-Mn (lower in r²SCAN than its usual form), fcc Pt and hcp Zn.", "Our list of phases has no other structure of this formula, so none was compared.", "r²SCAN can give a metal moments that are too large, or that the real one lacks, and can choose the wrong order."], "structure": {"cell": {"a": 4.289, "b": 7.106, "c": 10.477}, "sites": [["Mn", "2a", 0, 0, 0], ["Pt", "4i", 0, 0, 0.278], ["Zn", "4h", 0, 0.1837, 0.5], ["Zn", "4j", 0.5, 0, 0.1386], ["Zn", "8l", 0, 0.3081, 0.1425]], "relaxed_in": "r²SCAN", "before_relaxation": {"source": "a calculated one from the Alexandria database", "space_group": "Immm", "cell": {"a": 4.306, "b": 7.18, "c": 10.64}, "sites": [["Mn", "2a", 0, 0, 0], ["Pt", "4i", 0, 0, 0.279], ["Zn", "4h", 0, 0.1843, 0.5], ["Zn", "4j", 0.5, 0, 0.1378], ["Zn", "8l", 0, 0.3052, 0.1424]]}}, "values": {"formation_energy_eV_per_atom": -0.321, "energy_above_hull_meV_per_atom": 42, "cohesive_energy_eV_per_atom": 2.72, "band_gap_eV": 0.0, "states_at_fermi_level_per_eV_per_atom": 0.27, "unenhanced_sommerfeld_coefficient_mJ_per_K2_per_mol_of_atoms": 0.64, "density_g_per_cm3": 10.07, "volume_Å3_per_atom": 14.51, "magnetic_order": "antiferromagnetic", "kind_of_order_is_decided_in_this_method": true, "net_moment_μB_per_formula_unit": 0.0, "formation_energy_with_spin_orbit_eV_per_atom": -0.31, "band_gap_with_spin_orbit_eV": 0.0, "states_at_fermi_level_with_spin_orbit_per_eV_per_atom": 0.27, "dimensions_of_bonding": 3, "is_polar": false, "nearest_neighbours_Å": {"Mn–Zn": 2.59, "Pt–Zn": 2.59, "Zn–Zn": 2.61}, "neighbours": {"Mn": "8 Zn (4 at 2.59 and 4 at 2.65 Å) and 2 Pt at 2.91 Å", "Pt": "10 Zn (2 at 2.59, 2 at 2.61 and 6 at 2.67 Å) and 1 Mn at 2.91 Å", "Zn1": "7 Zn (5 at 2.61 and 2 at 2.68 Å) and 2 Pt at 2.67 Å", "Zn2": "2 Mn at 2.59 Å, 2 Pt at 2.59 Å and 9 Zn at 2.67 to 3.07 Å", "Zn3": "3 Pt (1 at 2.61 and 2 at 2.67 Å), 7 Zn at 2.61 to 3.07 Å and 1 Mn at 2.65 Å"}, "lowest_mixture_of_other_formulas": [{"formula": "Pt2Zn11", "space_group": "I-43m", "share_of_atoms": 0.636, "formation_energy_eV_per_atom": -0.306, "structure_is_by_analogy": true}, {"formula": "MnPtZn2", "space_group": "Pmmn", "share_of_atoms": 0.336, "formation_energy_eV_per_atom": -0.493, "structure_is_from": "OQMD"}, {"formula": "MnZn3", "space_group": "Pm-3m", "share_of_atoms": 0.028, "formation_energy_eV_per_atom": -0.101, "structure_is_from": "the Materials Project"}], "energy_above_that_mixture_meV_per_atom": 42}, "run_times": {"relaxation_and_ground_state": ["The learned potential PET-OMat, first guess at the structure, which DFT may not use (11 atoms): 10 s on 4 vCPUs (AMD EPYC).", "Our DFT code, r²SCAN single point, 3 runs (11 atoms, spin-polarised): from 15 s (72 k-points) to 25 s (288 k-points, light settings) on 4 vCPUs (AMD EPYC), summing to 64 s.", "Our DFT code, r²SCAN single point, 7 runs (spin-polarised): from 11 s (11 atoms, 324 k-points, light settings) to 33 s (22 atoms, 288 k-points) on 16 vCPUs (AMD EPYC), summing to 2.4 min.", "Our DFT code, r²SCAN relaxation, 4 runs (spin-polarised): from 16 s (11 atoms, 288 k-points, 5 steps) to 38 s (22 atoms, 288 k-points, 4 steps) on 16 vCPUs (AMD EPYC), summing to 1.9 min.", "Our DFT code, r²SCAN single point with band energies (22 atoms, 288 k-points, bands at 150 k-points, spin-polarised): 58 s on 16 vCPUs (AMD EPYC).", "Our DFT code, r²SCAN single point with density of states (22 atoms, 72 k-points, 576-point k-mesh for the density of states, spin-polarised): 41 s on 16 vCPUs (AMD EPYC).", "Our DFT code, r²SCAN+SOC single point with density of states (22 atoms, 72 k-points, 576-point k-mesh for the density of states): 2.5 min on 16 vCPUs (AMD EPYC).", "Together these used 2.3 vCPU-hours."]}}